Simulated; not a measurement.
{"material": "amorphous Si₉₂B₈ oxide", "nominal_atomic_percent": {"B": 2.7, "O": 66.22, "Si": 31.08}, "how_its_cells_were_made": "The learned potential PET-MAD-S 1.6 cooled 6 melts of about 100 atoms (starting temperature 4400 to 4500 K) at 120 K/ps, with its pressure corrected to DFT's, to 45% of their starting temperature, and then to 300 K in a few ps. VASP, in r²SCAN+rVV10 without spin, then relaxed each glass's atoms and volume at 0 K. Springs kept the hot anions from pairing. So fast a quench leaves more disorder than a real glass has, and the composition may really crystallise or unmix.", "cell": "Number 2 of 5. One cell's values scatter about the glass's.", "atoms_in_the_cell": {"B": 2, "O": 67, "Si": 32}, "structure": {"method": "A learned potential's quench, last relaxed in r²SCAN+rVV10 by our DFT code.", "cubic_cell_side_angstrom": 11.294, "positions_angstrom": {"B": [[11.01, 10.58, 1.87], [3.12, 1.96, 4.69]], "O": [[10.82, 8.27, 7.51], [0.89, 0.62, 9.68], [10.41, 1.74, 8.11], [4.04, 8.06, 11.27], [8.76, 7.6, 5.95], [10.22, 9.53, 1.5], [7.34, 10.32, 9.73], [11.15, 6.92, 5.19], [3.12, 2.91, 1.65], [3.53, 5.45, 1.72], [3.64, 0.77, 5.08], [0.55, 2.97, 1.8], [6.38, 3.42, 5.45], [1.32, 3.03, 8.64], [10.16, 5.06, 3.44], [6.09, 3.42, 9.43], [8.29, 3.24, 3.67], [4.95, 5.73, 10.17], [8.93, 7.32, 0.74], [1.35, 10.76, 5.39], [7.32, 1.09, 4.84], [10.51, 0.85, 5.51], [2.02, 1.97, 3.86], [3.59, 3.06, 9.93], [5.43, 3.9, 0.57], [5.84, 10.02, 0.51], [3.07, 4.86, 7.94], [5.41, 5.95, 7.28], [6.24, 7.94, 9.78], [6.35, 7.3, 1.07], [7.73, 9.15, 2.19], [8.87, 8.18, 9.29], [9.77, 7.62, 3.17], [4.54, 1.45, 8.18], [5.15, 8.88, 2.75], [8.84, 2.73, 6.22], [3.7, 7.4, 8.82], [7.43, 5.34, 10.9], [1.54, 7.32, 0.28], [10.43, 9.5, 5.22], [7.53, 9.84, 5.21], [11.19, 5.17, 0.42], [3.27, 7.13, 3.58], [9.4, 3.56, 1.34], [11.0, 9.57, 9.87], [5.2, 3.57, 3.02], [6.16, 7.64, 5.31], [0.94, 6.6, 2.76], [7.81, 5.43, 2.23], [5.89, 11.13, 6.77], [2.64, 9.07, 1.95], [10.87, 2.74, 10.59], [0.35, 11.18, 0.81], [4.98, 5.43, 4.66], [3.44, 9.52, 4.53], [11.15, 11.01, 3.16], [1.9, 5.12, 10.18], [3.75, 3.09, 5.12], [3.38, 10.49, 7.05], [4.85, 10.35, 9.2], [3.55, 6.97, 6.24], [5.59, 1.1, 10.55], [2.12, 9.81, 10.77], [2.04, 4.49, 3.5], [8.48, 0.26, 7.05], [11.15, 6.88, 9.67], [7.04, 8.79, 7.52]], "Si": [[4.33, 4.0, 1.72], [0.79, 6.14, 10.76], [4.78, 7.33, 10.04], [4.65, 11.16, 7.79], [7.73, 2.65, 5.04], [2.94, 10.67, 5.5], [5.9, 10.79, 10.38], [5.08, 6.55, 5.78], [2.49, 4.0, 9.18], [1.88, 3.08, 2.69], [10.47, 8.24, 9.1], [10.86, 3.59, 0.67], [2.44, 5.94, 2.88], [10.32, 8.08, 5.98], [9.16, 8.42, 1.92], [7.64, 6.32, 0.88], [10.86, 6.52, 3.63], [7.39, 8.43, 5.98], [6.03, 4.6, 10.55], [8.92, 4.33, 2.69], [0.21, 2.03, 9.27], [3.83, 6.26, 7.69], [3.62, 8.66, 3.19], [7.41, 8.82, 9.07], [6.24, 8.86, 1.59], [4.95, 2.24, 9.54], [11.17, 10.86, 4.78], [9.61, 1.39, 6.76], [7.28, 11.23, 5.98], [0.72, 10.61, 10.61], [5.08, 3.84, 4.6], [2.57, 8.57, 0.4]]}}, "density": {"method": "The volume that VASP's r²SCAN+rVV10 gave after the learned potential's quench.", "known_error": "It was 4% from the measured density (root mean square) in 45 oxide glasses and dense films.", "g_per_cm3": 2.3}, "thermal_conductivity": {"method": "Calculated by the harmonic theory of Allen and Feldman, in r²SCAN+rVV10 without spin, by our plane-wave PAW DFT code. That relaxed the cell's atoms again at its volume, to 0.003 eV/Å, and found its force constants by perturbation theory, at 500 eV and Γ. They were interpolated to 4×4×4 wavevectors, with the long-ranged forces of the Born charges. A mode's diffusivity sums its couplings to the others by the heat flux, and we gave that sum's delta function a Gaussian's standard deviation of 1.5 meV, which is four spacings of the lower half of the modes. The modes have Bose–Einstein statistics, and the structure is frozen at every temperature. Anharmonicity, the long free paths of sound waves, any electrons' heat and a film's interfaces are left out.", "known_error": "It usually reads low, and it failed its check on films. For about 55 bulk oxide glasses at room temperature, it gave a median 0.8 of the measured value, and 0.65 to 1.1 for eight in ten. About a quarter of those were measured as diffusivities, which we multiplied by our own heat capacities. For 19 oxide and nitride films the median was 0.8 too, but that range was 0.5 to 1.6, and it predicted the changes between one laboratory's films no better than assuming none. In–Zn and In–Ga–Zn oxides read 0.45 to 0.75, and no oxide of Hf or Zr could be checked. Other temperatures are nearly unchecked, and the cold values can be much lower still, as Si₃N₄'s was at 100 K.", "at_300_k_w_per_m_k": 0.95, "along_x_y_and_z_at_300_k_w_per_m_k": [0.953, 1.0, 0.898], "by_temperature_w_per_m_k": {"100 K": 0.468, "150 K": 0.653, "200 K": 0.783, "250 K": 0.878, "300 K": 0.95, "400 K": 1.05, "500 K": 1.11, "600 K": 1.15}}, "dielectric_response": {"method": "Perturbation theory in r²SCAN+rVV10 by our DFT code, on a shifted 2×2×2 mesh, with the ions' part from the harmonic modes at Γ. One soft mode can dominate that part in a cell.", "known_error": "These weren't themselves checked against measurements. In 356 oxide cells both constants were a median 2% above those of a method in VASP, whose static constant erred by about 25% against measured oxides. That one was 1.6 to 1.8 times too high for five of nine films with much La or Zr, and only 0.4 to 0.6 of the four highest measured constants, those of Nb₂O₅, SrTa₂O₆, LaLuO₃ and a bismuth borate.", "electronic_dielectric_constant": 2.19, "static_dielectric_constant": 3.9, "mean_born_charges_e": {"B": 2.26, "O": -1.6, "Si": 3.22}}, "notes_on_the_results": {"remarks": ["One melt gave no relaxation. The relaxation stalled."]}, "run_times": ["r²SCAN+rVV10 relaxation, perturbation theory with a field and Allen–Feldman sums in our DFT code (101 atoms): 438 s on 16 vCPUs (AMD EPYC)."]}